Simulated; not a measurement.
{"reaction": "SbH2(SH) → SbH2 + SH", "what": "Loss of SH from dihydrido(sulfanyl)antimony as a radical, in the gas", "ligands": {"SH": "sulfanyl"}, "about": "Each species is calculated as one uncharged molecule in vacuum, in its lowest form found, whatever its form in a real solid, liquid or vapour. Molecules are chosen to fill series, and some have never been made.", "series": ["Loss of SH from MH2(SH) as a radical, in the gas", "Loss of X from SbH2X as a radical, in the gas", "Loss of SH from Sb(SH)Z2 as a radical, in the gas"], "method": {"program": "The DFT code, in Gaussian basis sets, with all electrons and scalar relativity (X2C).", "structures": "Shapes, conformers and spins were searched with the learned potential OrbMol-v2. The lowest few of each spin were then relaxed in PBE0-D3(BJ), which also gave the harmonic vibrations. That used x2c-TZVPPall on C and H, and the energies' basis on other atoms.", "energies": "Single points on those structures, each with a search for lower electronic states, in x2c-TZVPPall (quadruple zeta from K on) with added diffuse functions, and with no counterpoise correction. Open shells are unrestricted, and so is a singlet where that lowers it. Each species has the spin that is lowest in ωB97M-V, which is the main method. ωB97M(2) is a double hybrid.", "CCSD(T)": "On restricted Hartree–Fock orbitals, in x2c-TZVPPall, plus MP2's change on going to x2c-QZVPPall with added diffuse functions. Hf to Hg instead have cc-pwCVTZ-PP and cc-pwCVQZ-PP, with core potentials. The valence is correlated, with any shells just under it, and the rest is frozen. It isn't extrapolated to a complete basis.", "thermal_terms": "An ideal gas at 1 bar, of rigid rotors with PBE0-D3(BJ)'s unscaled harmonic vibrations. The entropy of modes under about 100 cm⁻¹ is damped by Grimme's formula. Only one conformer counts, so entropies and free energies of floppy molecules are rough. All the methods share these terms, and the spin–orbit shift.", "charges_and_bond_orders": "Intrinsic charges and spin populations come from the DFT code's own form of intrinsic atomic orbitals, and bond orders are Wiberg–Mayer indices in similar orbitals.", "spin_orbit_coupling": "Its shift is that of self-consistent two-component PBE0, in a triple-zeta basis with spin–orbit core potentials on heavy atoms. A light degenerate radical has its first-order lowering instead, and a free F, Cl or Br atom has its hydride's shift plus that lowering (an atom's from the DFT code's built-in PBE atom)."}, "check_against_measurements": "This reaction counts as unchecked, as the check had too few cases like it. On 36 measured main-group bond enthalpies (nearly all to H, halogens or alkyls, and none of them to Ga or In), ωB97M-V is off by a mean of 10 kJ/mol (3.1%), and passes the marks that were set beforehand.", "check_of_the_search": "Of 139 random reactions that were searched again, with 2.5 times the effort and other random starts, 0 of 263 species and 2 of 32 saddles came out over 4 kJ/mol lower. The largest fall in a barrier was 41 kJ/mol (13%). The reaction enthalpies moved by a mean of 0.1 kJ/mol (0.04%). That leaves out 1 whose repeat hadn't ended.", "products_less_reactants": {"enthalpy_at_298_K_kJ_per_mol": {"ωB97M-V": 247.3, "PBE0-D3(BJ)": 251.2, "r²SCAN-D4": 243.9, "ωB97M(2)": 250.6, "CCSD(T)": 243.4}, "agreement": "The 5 values agree on its sign. They span 8 kJ/mol, or 3% of ωB97M-V's.", "its_parts_kJ_per_mol": {"ωB97M-V electronic energy": 259.7, "spin–orbit shift": -3.0, "PBE0-D3(BJ) zero-point energy": -15.0, "heating to 298 K": 5.6}, "PBE0-D3(BJ)_entropy_at_298_K_J_per_mol_K": 137, "ωB97M-V_Gibbs_energy_at_1_bar_kJ_per_mol": {"298 K": 206, "500 K": 178, "700 K": 151}, "D3(BJ)_dispersion's_part_of_PBE0's_value_kJ_per_mol": 6.0}, "the_broken_bond_in_PBE0-D3(BJ)": {"ligand": "SH", "distances_Å": {"Sb–S": 2.426}, "bond_order": 0.96, "relaxed_force_constant_N_per_m": 186, "ligand's_intrinsic_charge_e": -0.24, "ligand's_Bader_charge_e": -0.41, "electronic_energy_to_part_the_unrelaxed_fragments_kJ_per_mol": 263, "their_relaxation_afterwards_kJ_per_mol": {"the rest": 0, "the ligand": 0}}, "ceilings_on_the_rate": {"method": "A rough ceiling, as no path was searched: the equilibrium constant, times the rate at which the two products would rejoin if every collision of hard spheres 5 Å across did so, and at most kT/h. A barrier to rejoining, a change of spin or the need to line up makes the real rate lower, perhaps by powers of ten. It's the forward rate alone, in the high-pressure limit, so a small molecule at a reactor's pressure can be far slower, and a surface far faster. The rates aren't checked against measurements, and an error of 10 kJ/mol changes one 8-fold at 300 °C. The methods share their entropies, whose error can be tenfold too, and isn't in the spread.", "200 °C": {"log10_of_the_rate_per_s": {"ωB97M-V": -10.2, "PBE0-D3(BJ)": -10.6, "r²SCAN-D4": -9.8, "ωB97M(2)": -10.6, "CCSD(T)": -9.8}, "spread_across_methods_in_powers_of_ten": 0.9, "in_ωB97M-V": {"set_by": "the products' parting", "ΔH_kJ_per_mol": 248, "log10_of_the_prefactor_of_exp(−ΔH/RT)_per_s": 17.1}}, "300 °C": {"log10_of_the_rate_per_s": {"ωB97M-V": -5.5, "PBE0-D3(BJ)": -5.8, "r²SCAN-D4": -5.2, "ωB97M(2)": -5.8, "CCSD(T)": -5.1}, "spread_across_methods_in_powers_of_ten": 0.7, "in_ωB97M-V": {"set_by": "the products' parting", "ΔH_kJ_per_mol": 247, "log10_of_the_prefactor_of_exp(−ΔH/RT)_per_s": 17.0}}, "400 °C": {"log10_of_the_rate_per_s": {"ωB97M-V": -2.2, "PBE0-D3(BJ)": -2.5, "r²SCAN-D4": -1.9, "ωB97M(2)": -2.4, "CCSD(T)": -1.9}, "spread_across_methods_in_powers_of_ten": 0.6, "in_ωB97M-V": {"set_by": "the products' parting", "ΔH_kJ_per_mol": 247, "log10_of_the_prefactor_of_exp(−ΔH/RT)_per_s": 17.0}}}, "species": [{"species": "SbH2(SH)", "name": "dihydrido(sulfanyl)antimony", "formula": "H3SSb", "spin": "singlet", "starts_relaxed": {"by the learned potential": 24, "by DFT, until clearly higher": 4}, "in_PBE0-D3(BJ)": {"bonds_to_the_centre": [{"ligand": "H", "count": 2, "distances_Å": {"Sb–H": 1.711}, "bond_order": 0.96, "relaxed_force_constant_N_per_m": 223, "ligand's_intrinsic_charge_e": -0.09}, {"ligand": "SH", "count": 1, "distances_Å": {"Sb–S": 2.426}, "bond_order": 0.96, "relaxed_force_constant_N_per_m": 186, "ligand's_intrinsic_charge_e": -0.24}], "angles_degrees": {"H–Sb–H": [90], "H–Sb–S": [94]}, "centre's_charge_e": {"intrinsic": 0.43, "Bader": 1.05}, "dipole_moment_D": 1.51, "highest_filled_level_eV": -7.33, "orbital_gap_eV": 5.99, "zero_point_energy_kJ_per_mol": 59.6, "entropy_at_298_K_J_per_mol_K": 293, "strongest_harmonic_infrared_bands_[cm⁻¹,km/mol]": [[349, 23], [579, 19], [798, 12], [849, 35], [1957, 291]], "atoms_Å": "Sb 0.000 0.000 0.000; H -0.103 -1.629 0.510; H -1.671 0.003 -0.368; S 0.687 -0.557 -2.259; H 1.657 0.369 -2.266"}}, {"species": "SbH2", "name": "antimony dihydride", "formula": "H2Sb", "spin": "doublet", "⟨S²⟩_in_ωB97M-V": 0.754, "starts_relaxed": {"by the learned potential": 8, "by DFT, until clearly higher": 3}, "in_PBE0-D3(BJ)": {"bonds_to_the_centre": [{"ligand": "H", "count": 2, "distances_Å": {"Sb–H": 1.712}, "bond_order": 0.99, "relaxed_force_constant_N_per_m": 225, "ligand's_intrinsic_charge_e": -0.09}], "angles_degrees": {"H–Sb–H": [90]}, "centre's_charge_e": {"intrinsic": 0.17, "Bader": 0.66}, "centre's_intrinsic_spin_population": 1.05, "dipole_moment_D": 0.24, "highest_filled_level_eV": -6.38, "orbital_gap_eV": 3.27, "zero_point_energy_kJ_per_mol": 28.4, "entropy_at_298_K_J_per_mol_K": 235, "strongest_harmonic_infrared_bands_[cm⁻¹,km/mol]": [[839, 34], [1955, 329]], "atoms_Å": "Sb 0.000 0.000 0.000; H -0.379 -0.362 1.630; H 1.387 -0.999 0.090"}}, {"species": "SH", "name": "sulfanyl radical", "formula": "HS", "smiles": "[SH]", "spin": "doublet", "⟨S²⟩_in_ωB97M-V": 0.753}], "run_times": ["search over shapes, conformers and spins, with the learned potential OrbMol-v2, 3 runs (2 to 5 atoms): 11 to 22 s each on 4 vCPUs (AMD EPYC).", "PBE0-D3(BJ) relaxations and vibrations, in the DFT code, 3 runs (2 to 5 atoms): 5 to 73 s each on 4 vCPUs (AMD EPYC).", "single points in four functionals, with PBE0's charges and bond orders, in the DFT code, 3 runs (2 to 5 atoms): 8 to 48 s each on 4 vCPUs (AMD EPYC).", "PBE0 single points without and with spin–orbit coupling, in the DFT code, 3 runs (2 to 5 atoms): 4 to 6 s each on 4 vCPUs (AMD EPYC).", "CCSD(T) in a triple-zeta basis, and MP2 in a quadruple-zeta one, in the DFT code (5 atoms): 14 s on 8 vCPUs (AMD EPYC).", "CCSD(T) in a triple-zeta basis, and MP2 in a quadruple-zeta one, in the DFT code, 2 runs (2 to 3 atoms): 4 to 6 s each on 4 vCPUs (AMD EPYC).", "PBE0-D3(BJ) single points of the two unrelaxed fragments, in the DFT code (3 atoms): 6 s on 4 vCPUs (AMD EPYC)."]}